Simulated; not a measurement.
{"step": "Rh(CH2CHCHCH2)(Cp)* → Rh(cyclo[CCHCHCHCH])(CH2CHCHCH2)* + H*", "covered_by": "(Cp)*, 3 in the cell, or 1.9 a nm²", "abbreviations": {"Cp": "cyclopentadienyl, C5H5"}, "face": "Rh(111)", "about": "Part of a network of reactions for the thermal atomic layer deposition of Rh on itself. The slab was cut from the crystal at rev-vdW-DF2's lattice (a = 3.811 Å), and is 6.6 Å thick, with its lowest 50% of atoms held. In rev-vdW-DF2's tests of this slab with Cl, CO and an adatom, a finer k-mesh than the energies' moved an energy of adsorption by up to 0.01 eV (0.6%), a wider cell (where the site was the same) by 0.04 eV (2.1%), and more held layers by 0.06 eV (3.0%), where the percentages are of those energies' mean size. The clean slab has no moment in rev-vdW-DF2, but r²SCAN+rVV10 has a magnetic state that is 3 meV an atom lower, which isn't used.", "method": "Plane-wave PAW DFT in our DFT code. rev-vdW-DF2 made the structures and vibrations, from starts that learned potentials proposed, and r²SCAN+rVV10, optB88-vdW and RPBE are single points on those structures. optB88-vdW is close kin to rev-vdW-DF2, so their agreement shows little. RPBE has no dispersion, so it binds large fragments too weakly, to the slab and to each other. A star marks what is adsorbed. Energies are electronic, with no zero-point energy unless they say so. PET-MAD ran with D3 dispersion. The slab is Rh100, with its lowest 50 atoms held, in a cell of 1.57 nm² by 25 Å, with a dipole correction. Its k-mesh is 2×2 shifted for structures and 3×3 for energies, which are extrapolated from a Gaussian smearing of 0.2 eV. Each energy had a search for lower electronic states. rev-vdW-DF2's also tested for a magnet, and the other methods have spin only where it found one. In a bond or a structure the slab's atoms are marked (s) and the layer's (l), and z is from the slab's highest atom under the layer alone. Atoms count as bonded within 1.22 times the sum of their covalent radii plus 0.1 Å, and hollows of different stacking aren't told apart. Wavenumbers are with the slab held still, so by the reduced mass the stretch of a bond to one of its atoms is too low, by up to about half where that atom is much the lighter. The layer is held still too, so the stretch of a heavy atom's bond to one of its light atoms can be several times too low. The layer's copies are spectators, and whatever the equation names is added to them. Every structure has that same count, which stay whole on the slab but are arranged anew, and its energy is taken against the layer alone, as its own search arranged it, which needn't be the lowest way. What is added can squeeze the spectators into the rest of a small cell, which can cost more than on a wide face at this coverage. Only a metal atom that is added, bare or in a complex, may bond to spectators, and not if one of its ligands is their like. Any other bond to one counts as another species, and so as another step. Whether such a layer would form, or last at a process's temperature, isn't tested here. Each reactant and product is at its lowest found, in a cell of its own with the whole layer. But Rh(CH2CHCHCH2)(Cp)* was sought by landing the free molecule, so a lower form may lie behind a barrier. A path may pass through such a form, and the values still count from the given one.", "the_layer_alone_in_rev-vdW-DF2": {"copies_by_their_bonds": {"C to 1 Rh (×5)": 3}}, "search": "The learned potential PET-MAD began 18 scans and 40 guesses with the bonds half made, tried tops in 96 further arrangements of the spectators, and refined the lowest. DFT tried 3 of its lowest paths, and a lower one may exist. Moves between sites, of the spectators too, are taken to be faster than the step.", "known_errors": ["Against 15 barriers of small molecules on Ru, Rh, Ir and NiAl, derived from measurements (three are those of functionals that match molecular beams, one of them RPBE), the mean absolute error was 0.41 eV (46% of the mean size) in rev-vdW-DF2, 0.50 (55%) in r²SCAN+rVV10, 0.35 (39%) in optB88-vdW and 0.16 (18%) in RPBE. On average rev-vdW-DF2 put the 7 from the gas 0.56 eV (77%) too low, the 5 splittings on the surface 0.29 eV (31%) too low and the 3 recombinations 0.28 eV (22%) too high. In rev-vdW-DF2, 29 differences between them of over 0.2 eV (0.87 on average) were 58% off, and 86% had the right sign. So rev-vdW-DF2 missed our pass mark (0.2 eV and 25%, with differences under 50% off and 85% right in sign). RPBE met it. Trends between faces are barely tested. No measured case had a halogen, a precursor or a large ligand, or was on Mo or a silicide.", "In all 26 whole reactions that were checked against tabulated enthalpies (of metal halides, carbonyls and RuO₄), all four methods put the way from the gaseous precursor to the film too far uphill, by a mean 1.6 to 1.9 eV a molecule (47% to 57% of the mean size). Their spread doesn't show this error, and how it's shared among the steps is unknown.", "That check is of clean faces. Among spectators only two values were checked, water's binding among O on Ru and CO's barrier to burning among O on Rh (with 0.44 of a layer, against the measured 0.5), and the mean absolute error was 0.18 eV (20% of the mean size) in rev-vdW-DF2, 0.33 (37%) in r²SCAN+rVV10, 0.18 (21%) in optB88-vdW and 0.27 (30%) in RPBE. These are too few for a pass.", "A lower arrangement may exist. A fragment that is no step's reactant has seldom had such a start.", "Of 161 random states and tops on covered faces, a search twice as long from another seed found one lower by over 0.1 eV for 29 (18%), by 1.12 eV at most, and only a higher one for 25. It found one for 1 of the 2 that had none.", "In 14 random cases with no spin in the narrower cells, VASP's r²SCAN+rVV10 gave the saddles' heights over their two ends within 0.008 eV of this program's on average (1.0% of their mean size), and 0.04 eV at worst."], "outcome": "The top is a saddle that was converged on DFT's forces, with a negative curvature along its mode. DFT relaxations from its two sides gave the structures before and after it. Those could stop at 0.05 eV/Å, so either may be a shelf and no true minimum.", "top_above_the_reactants_eV": {"covered": {"rev-vdW-DF2": 0.51, "r²SCAN+rVV10": 0.44, "optB88-vdW": 0.6, "RPBE": 0.64, "range": "0.20 eV, 37% of their mean size (0.16 eV without RPBE)"}, "clean": {"rev-vdW-DF2": 0.54, "r²SCAN+rVV10": 0.54, "optB88-vdW": 0.58, "RPBE": 0.69}}, "top_above_the_free_molecule_eV": {"covered": {"rev-vdW-DF2": -1.14, "r²SCAN+rVV10": -1.61, "optB88-vdW": -1.05, "RPBE": 2.04, "range": "3.65 eV, 250% of their mean size (0.56 eV without RPBE)", "signs": "differ, but only by RPBE's"}, "clean": {"rev-vdW-DF2": -2.3, "r²SCAN+rVV10": -2.75, "optB88-vdW": -2.22, "RPBE": 0.12}}, "rise_of_the_top_from_the_clean_face_eV": {"rev-vdW-DF2": 1.16, "r²SCAN+rVV10": 1.14, "optB88-vdW": 1.17, "RPBE": 1.92, "range": "0.78 eV, 58% of their mean size (0.03 eV without RPBE)", "signs": "agree"}, "entrance": "PET-MAD pressed the molecule through the layer onto the slab and lifted it off in several ways, and DFT relaxed only the highest point of the lowest one or two, with the height of its centre held and springs that keep its bonds from stretching far, which can raise it. A point whose layer then moved by over 0.8 Å is passed over, so the easiest way in may be lower. It lay 4.7 Å from the slab, and at -0.33 eV against the free molecule in rev-vdW-DF2. So no clear barrier over the gas was seen, but the potential may hide one further in.", "rates": {"about": "By transition-state theory, at kT/h over the highest in free energy of the top and the two sides, with no tunnelling, diffusion or count of equivalent paths. Where two fragments meet, a constant is per site, and is to be multiplied by both coverages. The adsorbate's atoms vibrate harmonically on a rigid slab, with imaginary modes and those under 50 cm⁻¹ raised to that, which understates the entropy of what is loosely bound. They leave out the layer's own vibrations and the entropy of its arrangements. The products apart have no energy here, so no rise to them is counted.", "°C": [200, 300, 400], "forward": {"rev-vdW-DF2_zero_point_change_to_the_top_eV": -0.13, "rev-vdW-DF2_prefactor_over_the_top_at_300_°C_per_s": "3.1e+12", "log10_rate_constant_per_s": {"rev-vdW-DF2": [8.4, 9.1, 9.7], "r²SCAN+rVV10": [9.2, 9.8, 10.2], "optB88-vdW": [7.4, 8.4, 9.0], "RPBE": [7.1, 8.1, 8.8], "range": [2.1, 1.7, 1.4], "range_without_RPBE": [1.8, 1.4, 1.2]}}, "from_the_gas": {"about": "Of an ideal gas that is trapped at every collision, and then either leaves or takes this step, on 15 sites a nm². It assumes a free way to where the path begins, which may be a ready hole in the layer, so the real chance may be orders of magnitude lower.", "collisions_per_site_and_s_at_10_Pa": [5400.0, 4900.0, 4500.0], "log10_chance_per_collision_if_the_way_in_is_free": {"rev-vdW-DF2": [0.0, 0.0, 0.0], "r²SCAN+rVV10": [0.0, 0.0, 0.0], "optB88-vdW": [0.0, 0.0, 0.0], "RPBE": [-26.9, -23.3, -20.6], "range": [26.9, 23.3, 20.6], "range_without_RPBE": [0.0, 0.0, 0.0]}}}, "in_rev-vdW-DF2": {"apart": {"Rh(CH2CHCHCH2)(Cp)*": "Rh to 4 Rh; C to 1 Rh (×4)", "H*": "H to 3 Rh"}, "along_the_path": {"before": {"eV_against_the_top_on_the_structures_mesh": -0.33, "parting_C16–H17_Å": 1.13, "bonded": "Rh to 4 Rh; C to 1 Rh (×3); C to 2 Rh; H to 1 Rh"}, "top": {"eV_against_the_top_on_the_structures_mesh": 0.0, "parting_C16–H17_Å": 1.6, "bonded": "Rh to 3 Rh; C to 1 Rh (×3); C to 2 Rh; H to 1 Rh"}, "after": {"eV_against_the_top_on_the_structures_mesh": -0.59, "parting_C16–H17_Å": 2.82, "bonded": "Rh to 3 Rh; C to 1 Rh (×3); C to 2 Rh; H to 3 Rh"}}, "at_the_top": {"bonds_to_the_slab_Å": {"Rh1–Rh(s)": [2.61, 2.61, 2.76], "C2–Rh(s)": [2.13], "C14–Rh(s)": [2.14], "C16–Rh(s)": [2.01, 2.17], "H17–Rh(s)": [1.6], "C18–Rh(s)": [2.3]}, "own_bonds_Å": {"Rh1–C5": 2.15, "C2–C5": 1.46, "Rh1–C7": 2.11, "C5–C7": 1.44, "Rh1–C9": 2.24, "C7–C9": 1.41, "Rh1–C12": 2.18, "C12–C14": 1.48, "C14–C16": 1.48, "C16–C18": 1.44, "Rh1–C20": 2.09, "C12–C20": 1.45, "C18–C20": 1.46}, "bader_charge_e": -0.26, "bader_charges_e": {"Rh1": 0.34, "C2": -0.09, "C5": -0.06, "C7": -0.07, "C9": -0.11, "C12": -0.08, "C14": -0.09, "C16": -0.18, "C18": -0.1, "C20": -0.08}, "work_function_eV": {"the_layer_alone": 4.02, "with_it": 3.71}, "wavenumbers_cm-1": "779i 65 92 128 138 154 172 215 232 286 299 311 334 356 370 427 454 532 533 568 583 591 650 695 740 750 765 806 821 840 865 889 919 936 949 960 985 1009 1026 1037 1100 1133 1185 1207 1213 1277 1295 1343 1357 1407 1426 1469 1950 2940 3022 3032 3045 3049 3055 3064 3072 3091 3120", "to_the_nearest_spectators_Å": ["H3–H(l) 1.79", "H3–H(l) 1.92", "H11–H(l) 2.15"], "structure_Å": "Rh1 0.00 0.00 1.99; C2 -2.71 1.08 2.12; H3 -3.76 0.78 2.10; H4 -2.58 2.11 2.47; C5 -1.93 0.15 2.92; H6 -2.36 -0.84 3.12; C7 -0.89 0.60 3.80; H8 -0.60 -0.01 4.66; C9 -0.11 1.71 3.42; H10 0.77 1.98 4.01; H11 -0.52 2.51 2.80; C12 0.40 -1.93 2.91; H13 -0.36 -2.19 3.66; C14 0.89 -2.95 1.96; H15 0.83 -3.97 2.35; C16 2.20 -2.46 1.49; H17 3.36 -3.56 1.47; C18 2.51 -1.23 2.18; H19 3.49 -0.75 2.22; C20 1.45 -0.97 3.14; H21 1.64 -0.43 4.08; Rh(s) 0.34 1.40 -0.19; Rh(s) 1.72 -0.92 0.04; Rh(s) -1.03 -1.02 -0.18; Rh(s) -2.32 1.31 0.04; Rh(s) 0.31 -3.29 -0.07; Rh(s) 3.09 -3.33 -0.08; H(l) -4.61 2.34 2.36; H(l) -4.88 -0.75 2.36; H(l) 0.61 4.29 2.43"}}, "notes": ["In RPBE the reactant lies above the free molecule at this structure, so barriers and rates from that state mean little there."], "doubts": ["Some of these results are doubtful; see the notes after them."], "notes_on_the_results": {"doubts": ["Rh(CH2CHCHCH2)(Cp)* has a ring that lies on the surface, and holds its Rh by only one carbon, so it's well on the way to splitting.", "In rev-vdW-DF2 1 of 5 starts of Rh(CH2CHCHCH2)(Cp)* didn't stay as they were. The lowest of those became Rh(CH2CHCHCH2)* + (Cp)*, 0.58 eV below the given state, which may be short-lived.", "Rh(CH2CHCHCH2)(Cp)* on the clean face has a ring that lies on the slab, and holds its Rh by only one carbon, so it's well on the way to splitting.", "In rev-vdW-DF2 2 of 5 starts of Rh(CH2CHCHCH2)(Cp)* on the clean face didn't stay as they were. The lowest of those became Rh(CH2CHCHCH2)* + (Cp)*, 0.44 eV below the given state, which may be short-lived."]}, "run_times": ["a search for a fragment's layers with the learned potential PET-MAD (160 atoms): 1,438 s on 16 vCPUs (AMD EPYC).", "anneals by molecular dynamics, and relaxations with a learned potential, and not DFT (130 atoms): 100 s on one shared H100.", "relaxations with a learned potential, and not DFT (130 atoms): 1 s on one shared H100.", "rev-vdW-DF2 relaxation of a slab in our DFT code, 4 runs (130 atoms): 118 to 147 s each on 16 vCPUs (AMD EPYC).", "rev-vdW-DF2 single point on a slab in our DFT code, with a search for lower electronic states, 3 runs (130 to 151 atoms): 117 to 1,675 s each on 16 vCPUs (AMD EPYC, Intel Xeon).", "a search for a fragment's poses with the learned potential PET-MAD (121 atoms): 1,165 s on 16 vCPUs (AMD EPYC).", "a search for a step's saddles with the learned potential PET-MAD, 2 runs (121 to 151 atoms): 1,880 to 2,466 s each on 16 vCPUs (AMD EPYC).", "a search for a fragment's poses among spectators with the learned potential PET-MAD (151 atoms): 1,958 s on 16 vCPUs (AMD EPYC).", "rev-vdW-DF2 search for a saddle and its ends in our DFT code, with the learned potential PET-MAD choosing the steps (151 atoms): 2,813 s on 16 vCPUs (AMD EPYC).", "r²SCAN+rVV10 single point on a slab in our DFT code, with a search for lower electronic states, 2 runs (130 to 151 atoms): 287 to 656 s each on 16 vCPUs (AMD EPYC, Intel Xeon).", "optB88-vdW single point on a slab in our DFT code, with a search for lower electronic states, 2 runs (130 to 151 atoms): 89 to 245 s each on 16 vCPUs (AMD EPYC, Intel Xeon).", "RPBE single point on a slab in our DFT code, with a search for lower electronic states, 2 runs (130 to 151 atoms): 79 to 337 s each on 16 vCPUs (AMD EPYC, Intel Xeon).", "rev-vdW-DF2 force constants of an adsorbate by finite differences in our DFT code, 4 runs (151 atoms): 1,067 to 1,860 s each on 16 vCPUs (AMD EPYC, Intel Xeon)."]}